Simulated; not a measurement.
{"formula": "LiAlF4", "space_group": "P2_1/c", "property": "relaxed structure and formation energy", "method": {"name": "r²SCAN", "program": "dft", "known_error": "On oxides and halides in our tests, it missed measured formation enthalpies by 0.07 eV per atom and volumes by 1% on average. Its competing phases and elements may have used any of our builds. Put on one zero, their energies agreed within 0.13 meV per atom in nine of ten, but about one magnetic run in fifty ended in another state."}, "notes": ["A learned potential took the relaxation's first steps, and DFT finished it. No distortion of lower symmetry was looked for, except any that an order of spins or orbitals brings, so the crystal may be unstable against one.", "The hull is built from a list of measured and predicted phases of these elements, in the same method. Most of those were relaxed by a learned potential and then loosely by DFT, which in a few left the potential's cell as it was.", "A label such as F1 counts that element's sites, in the structure's order.", "The formation energy is relative to bcc Li, fcc Al and F₂ molecules.", "The gap of a halide in r²SCAN is typically 25 to 35% too narrow, by our tests."], "structure": {"cell": {"a": 5.353, "b": 4.487, "c": 5.253, "beta": 113.18}, "sites": [["Li", "2a", 0, 0, 0], ["Al", "2d", 0.5, 0, 0.5], ["F", "4e", 0.1822, 0.1761, 0.3734], ["F", "4e", 0.3726, 0.7233, 0.6794]], "relaxed_in": "r²SCAN", "before_relaxation": {"source": "a calculated one, made by putting other elements into a structure from the Materials Project or the Crystallography Open Database and relaxing it with the learned potential PET-OMat", "space_group": "P2_1/c", "cell": {"a": 5.434, "b": 4.596, "c": 5.316, "beta": 113.12}, "sites": [["Li", "2a", 0, 0, 0], ["Al", "2d", 0.5, 0, 0.5], ["F", "4e", 0.1808, 0.1668, 0.374], ["F", "4e", 0.377, 0.718, 0.6769]]}}, "values": {"formation_energy_eV_per_atom": -3.641, "energy_above_hull_meV_per_atom": 10, "cohesive_energy_eV_per_atom": 5.09, "band_gap_eV": 8.8, "gap_is_direct": true, "least_direct_gap_eV": 8.8, "density_g_per_cm3": 3.15, "volume_Å3_per_atom": 9.67, "magnetic_order": "none", "dimensions_of_bonding": 3, "is_polar": false, "nearest_neighbours_Å": {"Al–F": 1.75, "Li–F": 1.98}, "neighbours": {"Li": "6 F (2 at 1.98, 2 at 2.00 and 2 at 2.10 Å) [LiF₆ octahedron, angles 75 to 105°]", "Al": "6 F (2 at 1.75 and 4 at 1.84 Å) [AlF₆ octahedron, angles 87 to 93°]", "F1": "1 Al at 1.75 Å and 2 Li at 1.98 and 2.00 Å", "F2": "2 Al at 1.84 Å (139° apart) and 1 Li at 2.10 Å"}, "shortest_distances_of_other_pairs_Å": {"Li–Al": 2.92, "Li–Li": 3.45, "Al–Al": 3.45}, "lowest_mixture_of_other_formulas": [{"formula": "Li3AlF6", "space_group": "C2/c", "share_of_atoms": 0.556, "formation_energy_eV_per_atom": -3.476, "structure_is_from": "the Materials Project"}, {"formula": "AlF3", "space_group": "R-3c", "share_of_atoms": 0.444, "formation_energy_eV_per_atom": -3.87, "structure_is_from": "the Materials Project"}], "energy_above_that_mixture_meV_per_atom": 10}, "notes_on_the_results": {"notes": ["Through its 6 F, Li shares edges with 2 Al, and corners with 4 Li (Li–F–Li 120°) and 4 Al. Through its 6 F, Al shares edges with 2 Li, and corners with 4 Li and 4 Al (Al–F–Al 139°).", "Another structure of this formula, one from Alexandria in space group C2/c, lies 4 meV per atom above the crystal, which counts as a tie, and its volume is about 23% larger.", "No moments survive from a start with parallel spins.", "The band gap is direct, at Γ."]}, "run_times": {"relaxation_and_ground_state": ["The learned potential PET-MAD, first guess at the structure, which DFT may not use (12 atoms): 14 s on 4 vCPUs (AMD EPYC).", "r²SCAN single point, 2 runs (12 atoms): 5 s (72 k-points, spin-polarised) and 8 s (350 k-points) on 4 vCPUs (Intel Xeon 6975P-C).", "r²SCAN relaxation (12 atoms, 72 k-points, 6 steps): 5 s on 4 vCPUs (AMD EPYC 9R45).", "r²SCAN single point with band energies, 2 runs (12 atoms, 72 k-points): 3 s (bands at 5 k-points) and 18 s (bands at 180 k-points) on 4 vCPUs (Intel Xeon).", "Together these used 3.5 vCPU-minutes."]}}